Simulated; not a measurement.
{"formula": "Be3Mn4Ge3O12S", "space_group": "P-43n", "property": "dielectric response", "method": {"name": "r²SCAN+U (U = 1.7 eV on Mn) finite displacements for the vibrations and the Born charges, by forces and Berry phases, and HSE06 perturbation theory for the electronic permittivity, at 0 K, in its magnetic order and averaged over that order's domains", "program": "dft", "known_error": "In our tests of this method on magnetic insulators in which HSE06 gave a value, most of them with a U, the electronic permittivity was typically 5% from the measured one (12 crystals, whose mean errors reached 10%), and the static one typically 7% (15, many measured at room temperature, whose mean errors reached 21%)."}, "notes": ["The indices and the reflectance, at normal incidence, hold well below the gap and above the vibrations, and the polarisability is by Clausius and Mossotti's relation.", "Tensors have x along a and y in the plane of a and b, and a Born tensor is that of the atom at its site's listed position, with a row for each direction of the field.", "The listed frequencies are harmonic, at Γ and transverse, with each degenerate set given once. Stability away from Γ wasn't calculated.", "The static permittivity is for a cell that keeps its shape, so it leaves out any part from a piezoelectric strain.", "The remaining notes are on the crystal's structure and ground state.", "In our tests on oxides, the gap in r²SCAN with a U missed measured ones by 0.5 eV on average, and was about as often too wide as too narrow.", "r²SCAN+U can choose the wrong magnetic order, or give one to a crystal that really has none."], "caution": "Some of these results are doubtful; see the notes after them.", "values": {"static_permittivity": 6.83, "electronic_permittivity": 3.12, "ionic_permittivity": 3.71, "refractive_index": 1.77, "principal_refractive_indices": [1.767, 1.767, 1.767], "birefringence": 0.0, "reflectance_below_the_gap": 0.077, "electronic_polarisability_Å3_per_formula_unit": 29.9, "static_permittivity_tensor": [[6.83, 0, 0], [0, 6.83, 0], [0, 0, 6.83]], "electronic_permittivity_tensor": [[3.12, 0, 0], [0, 3.12, 0], [0, 0, 3.12]], "born_charges_e": [{"site": "Be", "mean": 1.95, "tensor": [[2.03, 0, 0], [0, 1.91, 0.14], [0, -0.14, 1.91]]}, {"site": "Mn", "mean": 2.13, "tensor": [[2.13, 0.01, 0.17], [0.17, 2.13, 0.01], [0.01, 0.17, 2.13]]}, {"site": "Ge", "mean": 3.2, "tensor": [[3.17, 0, 0], [0, 3.21, 0.19], [0, -0.19, 3.21]]}, {"site": "O", "mean": -1.87, "tensor": [[-2.13, 0.16, 0.03], [0.05, -1.79, -0.55], [0.01, -0.54, -1.7]]}, {"site": "S", "mean": -1.51}], "infrared_active_frequencies_cm-1": [107, 125, 146, 153, 213, 243, 279, 296, 304, 449, 475, 520, 663, 718, 735, 767, 771, 779], "permittivity_that_each_adds": [0.27, 0.03, 0.32, 0.38, 0.07, 0.31, 0.51, 0.09, 0.01, 0.67, 0.02, 0.01, 0.03, 0.43, 0.0, 0.55, 0.02, 0.0], "other_optical_frequencies_cm-1": [87, 101, 130, 132, 159, 178, 181, 197, 200, 216, 218, 234, 259, 270, 274, 287, 300, 340, 340, 431, 458, 520, 559, 564, 586, 587, 640, 695, 718, 735, 752, 774, 806, 814, 827, 862, 879], "highest_polar_longitudinal_frequency_cm-1": 878}, "structure": {"cell": {"a": 8.458}, "sites": [["Be", "6c", 0.25, 0.5, 0], ["Mn", "8e", 0.1676, 0.1676, 0.1676], ["Ge", "6d", 0.25, 0, 0.5], ["O", "24i", 0.0916, 0.3545, 0.6346], ["S", "2a", 0, 0, 0]], "relaxed_in": "r²SCAN+U (U = 1.7 eV on Mn)", "starting_structure": "a calculated one from the Materials Project"}, "ground_state": {"method": "r²SCAN+U", "program": "dft", "energy_above_hull_meV_per_atom": 0, "magnetic_order": "antiferromagnetic"}, "notes_on_the_results": {"notes": ["Those differ slightly, which adds to the error of any difference between the runs, and can by itself fail a check.", "Perturbation theory here doesn't take r²SCAN with spin, so the electronic permittivity is HSE06's, on the same structure. The field's k-mesh was a little too coarse. So HSE06's response is corrected by half of the change that PBEsol+U shows from that mesh to a converged one, since HSE06's electronic permittivity changed by about that share in our tests. Uncorrected, the mean electronic permittivity is 3.09.", "Of the 3.71 that the ions add to the mean permittivity, 0.67 comes from the vibration at 449 cm⁻¹ (kinetic energy 69% O, 16% Be and 10% Ge), 0.55 from that at 767 cm⁻¹ (77% O and 14% Be) and 0.51 from that at 279 cm⁻¹ (58% S and 26% Mn). The lowest vibration that adds 0.1 or more is at 107 cm⁻¹ (44% Ge, 37% O and 16% Mn), and adds 0.27. The polar vibrations' mean frequency, weighted by what each adds and taken over inverse squares, is 219 cm⁻¹.", "The lowest optical vibration's kinetic energy is 61% Mn, 15% S, 13% Ge and 12% O, and the highest one's 60% O and 38% Be.", "For comparison, the crystal was relaxed again and calculated wholly in PBEsol, with a U of 3.9 eV on Mn. Its volume there is the same. Its gap on the k-mesh is then 2.88 eV. That gives a mean electronic permittivity of 3.45 and a static one of 7.20, with the lowest vibration at 85 cm⁻¹. That relaxation, and any run in PBEsol with phonons or Berry phases, count in this record's times, but not in its values."]}, "run_times": {"this_property": ["r²SCAN+U finite-difference Γ-point phonons with their ground state (46 atoms, 3×3×3 k-mesh, spin-polarised): 67 min on 16 vCPUs (Intel Xeon).", "r²SCAN+U single point with Berry-phase polarisation, 37 runs (46 atoms, 3×3×3 k-mesh, spin-polarised): 15 s to 1.7 min each on 16 vCPUs, summing to 31 min.", "HSE06 single point (46 atoms, 4 k-points, spin-polarised): 56 s on 16 vCPUs (Intel Xeon).", "HSE06 DFPT permittivity and Born charges with their ground state (46 atoms, 4 k-points, spin-polarised): 18 min on 32 vCPUs (Intel Xeon).", "PBEsol+U single point, 3 runs (46 atoms, spin-polarised): from 15 s (3×3×3 k-mesh) to 63 s (5×5×5 k-mesh) on 16 vCPUs, summing to 2.0 min.", "PBEsol+U single point with band energies, 4 runs (46 atoms, 5×5×5 k-mesh, spin-polarised): from 76 s (bands at 37 k-points) to 2.6 min (bands at 59 k-points) on 16 vCPUs, summing to 7.7 min.", "PBEsol+U DFPT permittivity and Born charges with their ground state (46 atoms, 4 k-points, spin-polarised): 4.0 min on 16 vCPUs (Intel Xeon).", "PBEsol+U DFPT permittivity and Born charges with their ground state (46 atoms, 32 k-points, further k-points of its own for the field's response, spin-polarised): 3.3 min on 16 vCPUs (Intel Xeon).", "PBEsol+U relaxation (46 atoms, 3×3×3 k-mesh, spin-polarised, 6 steps): 42 s on 16 vCPUs (AMD EPYC).", "PBEsol+U DFPT Γ-point phonons, permittivity and Born charges with their ground state (46 atoms, 36 k-points, further k-points of its own for the field's response, spin-polarised): 22 min on 16 vCPUs (Intel Xeon).", "Together these used 46 vCPU-hours."]}}